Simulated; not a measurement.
{"formula": "Hf2Se3", "space_group": "C2/m", "property": "electric field gradients and quadrupole couplings", "method": {"name": "r²SCAN", "program": "dft", "known_error": "In our tests on 74 crystals, 83 quadrupole couplings of various elements lay typically 10% from the measured ones, and within 25% four times in five, though small ones can be far off."}, "notes": ["The gradients are for atoms at rest. Vzz is the tensor's principal value of largest size. A coupling is the size of eQVzz/h, for the isotope's tabulated quadrupole moment Q (Stone, IAEA, INDC(NDS)-0833, 2021). A site's number counts its element's sites in the structure's order.", "Spin–orbit coupling is left out, which can move the gradients at and beside Hf. In our tests it moved some heavy elements' by next to nothing, and Bi's in Bi₂Se₃ by over half."], "caution": "Some of these results are doubtful; see the notes after them.", "structure": {"cell": {"a": 6.463, "b": 11.173, "c": 6.591, "beta": 108.98}, "sites": [["Hf", "2a", 0, 0, 0], ["Hf", "2d", 0, 0.5, 0.5], ["Hf", "4g", 0, 0.3277, 0], ["Se", "4i", 0.245, 0, 0.7479], ["Se", "8j", 0.2497, 0.3303, 0.7368]], "relaxed_in": "r²SCAN", "starting_structure": "a calculated one from the Alexandria database"}, "values": {"sites": {"Hf1": {"Vzz_1e21_V_per_m2": 10.6, "asymmetry": 0.05, "Vzz_axis": "at 23° to its shortest bond (to Se)", "isotope": "177Hf", "quadrupole_coupling_size_MHz": 860, "highest_NQR_line_MHz": 184}, "Hf2": {"Vzz_1e21_V_per_m2": 7.35, "asymmetry": 0.62, "Vzz_axis": "along c", "isotope": "177Hf", "quadrupole_coupling_size_MHz": 599, "highest_NQR_line_MHz": 123}, "Hf3": {"Vzz_1e21_V_per_m2": -4.9, "asymmetry": 0.96, "Vzz_axis": "at 54° to its shortest bond (to Se)", "isotope": "177Hf", "quadrupole_coupling_size_MHz": 399, "highest_NQR_line_MHz": 77.0}, "Se1": {"Vzz_1e21_V_per_m2": 2.14, "asymmetry": 0.13}, "Se2": {"Vzz_1e21_V_per_m2": 1.09, "asymmetry": 0.29}}}, "ground_state": {"method": "r²SCAN", "program": "dft", "energy_above_hull_meV_per_atom": 37, "magnetic_order": "none"}, "notes_on_the_results": {"notes": ["At Se1 and Se2, a coarser mesh of k-points may change the gradient by up to a quarter, or by 0.04 × 10²¹ V/m² where it is small.", "Where the asymmetry is near 1, Vzz's sign and axis say little.", "The remaining notes are on the crystal's structure and ground state.", "Another structure of this formula, one from the Materials Project in space group Cc, lies 19 meV per atom below the crystal."]}, "run_times": {"this_property": ["r²SCAN single point with electric field gradients, 2 runs (10 atoms): 38 s (864 k-points) and 83 s (2,028 k-points) on 16 vCPUs (Intel Xeon)."]}}